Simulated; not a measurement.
{"material": "AlN with Zn on 16.7% of the cation sites and Si on 16.7% of the cation sites, as a (0001) film at +2% biaxial strain", "wanted": "its permittivity, stiffness and piezoelectric constants", "series": ["AlN with 8 X on cation sites and 8 Si on cation sites, in a cell of 48 formula units, as a film at +2% strain: the element X changes", "AlN with 8 Zn on cation sites and 8 X on cation sites, in a cell of 48 formula units, as a film at +2% strain: the element X changes", "AlN with n Zn on cation sites and n Si on cation sites, in a cell of 48 formula units, as a film at +2% strain: the number n changes", "AlN with 8 Zn on cation sites and 8 Si on cation sites, in a cell of 48 formula units, as a film: the strain changes"], "method": "Plane-wave PAW DFT in our DFT code, at 0 K, in a neutral periodic cell of 48 formula units, Al32Zn8Si8N48, with a smooth cutoff centred at 570 eV (510 in HSE06). Structures were searched with the learned potential PET-MAD, and relaxed on the forces of r²SCAN+rVV10. The cations are in one fixed quasi-random arrangement. The film is a bulk cell with no surfaces, whose plane is held at this strain from the same composition's stress-free wurtzite phase (positive is tensile). Its height is free. Values in r²SCAN, PBEsol and LDA are each relaxed again in that functional, on its own lattice. Gaps are between the last filled and the first empty level on four k-points that include Γ, after a search for lower electronic states, and HSE06's are on the r²SCAN+rVV10 structures. Optical permittivities and Born charges are by perturbation theory, on k-points that our DFT code refines. The ions' harmonic response, the stiffness and the Berry phases are by finite differences on the k-point (¼, ¼, ¼).", "definitions": "Permittivities are relative and at fixed strain, stiffnesses are at fixed field, and piezoelectric constants are the proper ones. All are those of one domain, with no part from moving walls, hopping defects or a change of phase. Axis 3 is c, from a cation to the anion that it bonds along c, and the tensors are averaged about it. d33f = e33/C33 and e31f = e31 − e33·C13/C33 are a clamped film's, kt² = e33²/(e33² + ε₀·ε33·C33), and the sound speed is the longitudinal one at open circuit. Stiffnesses are the slopes of the stress in the strained state, and C13 is that of σ3. The effective polar frequency is that at which one vibration with all the Born charges' strength would give the ions' part of the permittivity. The shifts are means along axis 3, for a field or a strain along it, and linearity is tested only there. Coordinations are Hoppe's effective ones.", "known_errors": ["Mean errors of r²SCAN+rVV10 against measurements at room temperature, with marks that were set beforehand: undoped wurtzites' stiffness, 5% on 15 values (mark 10%); undoped wurtzites' piezoelectric constants, 17% on 6 values (mark 20%); undoped wurtzites' static permittivity, 8% on 5 values (mark 15%); AlScN's stiffness, 5% on 14 values (mark 10%) and 8% on 6 changes with doping (mark 50%); AlScN's piezoelectric constants e, 10% on 11 values (mark 20%) and 22% on 2 changes with doping (mark 50%); AlScN's piezoelectric constants d, 13% on 7 values (mark 30%); d33 in wurtzite alloys other than AlScN, 57% on 4 values (mark 30%), which misses; their gain in d33, 37% on 6 changes with doping (mark 50%); AlN alloys' coupling, 36% on 7 values (mark 30%) and 65% on 2 changes with doping (mark 50%), which misses; AlN alloys' sound speed, 6% on 5 values (mark 7%) and 20% on 3 changes with doping (mark 50%); AlN alloys' static permittivity, 19% on 8 values (mark 20%); wurtzites' optical permittivity, 12% on 11 values (mark 10%) and 37% on 5 changes with doping (mark 50%), which misses.", "For AlN and its alloys alone, the sizes were off by these amounts: static permittivity −35 to +15% (9 values); constants e −13 to +24% (14 values); constants d −22 to +28% (9 values); coupling −4 to +94% (7 values); stiffness −16 to +14% (19 values); optical permittivity −6 to −3% (3 values).", "Most alloys' measured values are films' or resonators', and laboratories differ by up to about half, so that error may not all be the method's. Strained films, GaN's piezoelectric constants and hosts other than AlN, GaN and ZnO weren't checked against measurements.", "Against denser k-meshes, in three alloys, the semilocal permittivities, stiffnesses and e33 moved by 0.2% at most, and the shears' e by under 2%.", "In 8 polar cells VASP, along our DFT code's patterns of shifts, differed on average by 12.6% in the ions' part of ε33, 1.2% in e33 and 0.3% in C33.", "In 12 nitride alloys, the standard deviation between two or three quasi-random arrangements was 0 to 8% in e33, 1 to 12% in d33f and 0 to 5% in ε33."], "phases": {"wurtzite": {"static_permittivity_33": {"r²SCAN+rVV10": 10.01, "r²SCAN": 10.05, "PBEsol": 10.77, "LDA": 10.45}, "static_permittivity_11": {"r²SCAN+rVV10": 9.04, "r²SCAN": 9.1, "PBEsol": 9.61, "LDA": 9.33}, "optical_permittivity_33": {"r²SCAN+rVV10": 4.66, "r²SCAN": 4.64, "PBEsol": 5.1, "LDA": 4.98}, "optical_permittivity_11": {"r²SCAN+rVV10": 4.53, "r²SCAN": 4.52, "PBEsol": 4.93, "LDA": 4.82}, "e33_C_per_m2": {"r²SCAN+rVV10": 1.55, "r²SCAN": 1.49, "PBEsol": 1.64, "LDA": 1.71}, "e31_C_per_m2": {"r²SCAN+rVV10": -0.38, "r²SCAN": -0.35, "PBEsol": -0.42, "LDA": -0.45}, "e15_C_per_m2": {"r²SCAN+rVV10": -0.18, "r²SCAN": -0.16, "PBEsol": -0.21, "LDA": -0.23}, "d33f_pm_per_V": {"r²SCAN+rVV10": 4.6, "r²SCAN": 4.44, "PBEsol": 5.28, "LDA": 5.2}, "e31f_C_per_m2": {"r²SCAN+rVV10": -0.85, "r²SCAN": -0.79, "PBEsol": -0.95, "LDA": -1.01}, "thickness_coupling_kt2_percent": {"r²SCAN+rVV10": 7.5, "r²SCAN": 6.9, "PBEsol": 8.3, "LDA": 8.8}, "C33_GPa": {"r²SCAN+rVV10": 337, "r²SCAN": 337, "PBEsol": 311, "LDA": 328}, "C11_GPa": {"r²SCAN+rVV10": 349, "r²SCAN": 346, "PBEsol": 325, "LDA": 344}, "C12_GPa": {"r²SCAN+rVV10": 108, "r²SCAN": 104, "PBEsol": 105, "LDA": 112}, "C13_GPa": {"r²SCAN+rVV10": 102, "r²SCAN": 100, "PBEsol": 101, "LDA": 108}, "C44_GPa": {"r²SCAN+rVV10": 115, "r²SCAN": 116, "PBEsol": 106, "LDA": 110}, "sound_speed_along_c_km_per_s": {"r²SCAN+rVV10": 9.93, "r²SCAN": 9.91, "PBEsol": 9.61, "LDA": 9.77}, "gap_eV": {"r²SCAN+rVV10": 3.0, "r²SCAN": 3.01, "PBEsol": 2.44, "LDA": 2.68, "HSE06": 3.86}, "lattice_constants_A": {"r²SCAN+rVV10": [3.16, 4.941], "r²SCAN": [3.165, 4.95], "PBEsol": [3.167, 4.947], "LDA": [3.141, 4.907]}, "what_explains_them_in_r²SCAN+rVV10": {"c_over_a": 1.564, "mean_u": 0.3844, "least_and_most_buckling_of_a_column_A": [0.46, 0.69], "volume_per_cation_site_A3": 21.37, "density_g_per_cm3": 3.697, "by_element": {"Al": {"coordination": 3.9, "bond_A": 1.9, "bader_charge_e": 2.5, "born_charge_11_33_e": [2.59, 2.76], "shift_against_N_pm_per_MV_per_cm": 0.24, "shift_against_N_pm_per_percent_of_strain": 1.06}, "Zn": {"coordination": 3.8, "bond_A": 2.029, "bader_charge_e": 1.11, "born_charge_11_33_e": [1.84, 1.95], "shift_against_N_pm_per_MV_per_cm": 0.28, "shift_against_N_pm_per_percent_of_strain": 1.21}, "Si": {"coordination": 3.9, "bond_A": 1.78, "bader_charge_e": 3.13, "born_charge_11_33_e": [3.13, 3.2], "shift_against_N_pm_per_MV_per_cm": 0.18, "shift_against_N_pm_per_percent_of_strain": 0.62}, "N": {"coordination": 3.7, "bond_A": 1.883, "bader_charge_e": -2.37, "born_charge_11_33_e": [-2.56, -2.7]}}, "mean_stress_in_the_plane_GPa": 8.5, "effective_polar_frequency_11_33_per_cm": [600, 579], "ions'_part_of_the_permittivity_33": {"linear": 5.35, "between fields of ±1 MV/cm": 5.35}, "with_the_ions_clamped": {"e33_C_per_m2": -0.46, "C33_GPa": 454}, "ions'_part_of_e33_C_per_m2": {"linear": 2.01, "between strains of ±0.5%": 2.02}}}}, "changes": {"from": "AlN with Zn on 16.7% of the cation sites and Si on 16.7% of the cation sites, as a (0001) film at 0% biaxial strain", "the wurtzite phase's static permittivity along c": {"r²SCAN+rVV10": 0.33, "r²SCAN": 0.32, "PBEsol": 0.41, "LDA": 0.4, "methods_agree_on_the_sign": "yes"}, "the wurtzite phase's e33, in C/m²": {"r²SCAN+rVV10": 0.36, "r²SCAN": 0.35, "PBEsol": 0.38, "LDA": 0.38, "methods_agree_on_the_sign": "yes"}, "the wurtzite phase's d33 with its plane clamped, in pm/V": {"r²SCAN+rVV10": 1.53, "r²SCAN": 1.49, "PBEsol": 1.79, "LDA": 1.73, "methods_agree_on_the_sign": "yes"}, "the wurtzite phase's thickness coupling kt², in %": {"r²SCAN+rVV10": 3.4, "r²SCAN": 3.1, "PBEsol": 3.7, "LDA": 3.9, "methods_agree_on_the_sign": "yes"}, "the wurtzite phase's C33, in GPa": {"r²SCAN+rVV10": -52, "r²SCAN": -50, "PBEsol": -51, "LDA": -55, "methods_agree_on_the_sign": "yes"}}, "r²SCAN+rVV10_structure_of_the_wurtzite_phase": {"cell_A": [[9.48, 0.0, 0.0], [0.0, 10.946, 0.0], [0.0, 0.0, 9.883]], "fractional_positions": {"Al": "0.9987 0.9947 0.9993; 0.1688 0.2482 0.0004; 0.0028 0.1652 0.2497; 0.0012 0.9976 0.5012; 0.1698 0.2489 0.5038; 0.0013 0.1657 0.7494; 0.1644 0.4162 0.7450; 0.9947 0.6661 0.2471; 0.1686 0.9177 0.2490; 0.0043 0.5008 0.5022; 0.9988 0.6663 0.7482; 0.1663 0.9134 0.7493; 0.3307 0.1639 0.2473; 0.4966 0.4193 0.2480; 0.4966 0.2490 0.5024; 0.3310 0.5019 0.0012; 0.4992 0.7474 0.9954; 0.5021 0.9223 0.2525; 0.5029 0.7548 0.5015; 0.5013 0.9153 0.7528; 0.8358 0.2521 0.9968; 0.6657 0.1687 0.2498; 0.6656 0.0024 0.5005; 0.8346 0.2468 0.5012; 0.6631 0.1693 0.7500; 0.8353 0.4173 0.7464; 0.6678 0.4997 0.9975; 0.8291 0.9195 0.2535; 0.6644 0.5004 0.5019; 0.8335 0.7539 0.5010; 0.6679 0.6662 0.7500; 0.8331 0.9194 0.7504", "Zn": "0.1681 0.4115 0.2508; 0.3389 0.9992 0.9961; 0.3366 0.0015 0.5052; 0.3365 0.1641 0.7507; 0.5018 0.4150 0.7493; 0.3365 0.6705 0.7458; 0.6660 0.0017 0.9988; 0.8243 0.7544 0.9969", "Si": "0.0018 0.4994 0.9995; 0.1703 0.7439 0.9988; 0.1583 0.7501 0.4999; 0.4993 0.2556 0.0036; 0.3344 0.6629 0.2494; 0.3284 0.4964 0.5046; 0.8345 0.4180 0.2498; 0.6682 0.6655 0.2556", "N": "0.9987 0.9964 0.1933; 0.1642 0.2415 0.1884; 0.0010 0.1659 0.4408; 0.1734 0.4231 0.4518; 0.0024 0.0006 0.6912; 0.1555 0.2552 0.6920; 0.0010 0.1652 0.9440; 0.1572 0.4220 0.9468; 0.9806 0.5015 0.1813; 0.1756 0.7402 0.1854; 0.0070 0.6670 0.4391; 0.1540 0.8964 0.4366; 0.9985 0.5019 0.6909; 0.1541 0.7506 0.6742; 0.0200 0.6539 0.9472; 0.1533 0.8925 0.9436; 0.3334 0.9961 0.2036; 0.5020 0.2551 0.1872; 0.3329 0.1782 0.4354; 0.4883 0.4282 0.4407; 0.3315 0.9864 0.7042; 0.5091 0.2477 0.6842; 0.3448 0.1851 0.9575; 0.4984 0.4140 0.9628; 0.3404 0.5142 0.1930; 0.5010 0.7353 0.2012; 0.3205 0.6630 0.4346; 0.5115 0.9108 0.4383; 0.3242 0.4981 0.6775; 0.5128 0.7513 0.6852; 0.3242 0.6682 0.9531; 0.5032 0.9037 0.9405; 0.6680 0.0046 0.2042; 0.8332 0.2647 0.1930; 0.6674 0.1728 0.4392; 0.8371 0.4193 0.4288; 0.6682 0.0033 0.6922; 0.8346 0.2516 0.6931; 0.6584 0.1912 0.9448; 0.8460 0.4246 0.9433; 0.6767 0.5042 0.2000; 0.8203 0.7453 0.2084; 0.6667 0.6638 0.4330; 0.8341 0.9176 0.4453; 0.6804 0.5048 0.6867; 0.8350 0.7496 0.6918; 0.6551 0.6568 0.9402; 0.8411 0.9214 0.9360"}}, "run_times": ["one phase's search with PET-MAD, and its r²SCAN+rVV10 relaxations in our DFT code (96 atoms): 139 s on 4 vCPUs (AMD EPYC).", "one phase's search with PET-MAD, and its r²SCAN+rVV10 relaxations in our DFT code (96 atoms): 171 s on 8 vCPUs (AMD EPYC).", "one phase's r²SCAN+rVV10 relaxations in our DFT code as a clamped film, with starts and steps from PET-MAD (96 atoms): 180 s on 8 vCPUs (Intel Xeon).", "r²SCAN+rVV10 relaxations and responses to fields and strains, for 1 phase, in our DFT code (96 atoms): 697 s on 16 vCPUs (AMD EPYC).", "the phases relaxed again in r²SCAN, in our DFT code, with steps from PET-MAD (96 atoms): 111 s on 8 vCPUs (Intel Xeon).", "r²SCAN relaxations and responses to fields and strains, for 1 phase, in our DFT code (96 atoms): 519 s on 16 vCPUs (AMD EPYC).", "the phases relaxed again in PBEsol, in our DFT code, with steps from PET-MAD (96 atoms): 54 s on 8 vCPUs (AMD EPYC).", "PBEsol relaxations and responses to fields and strains, for 1 phase, in our DFT code (96 atoms): 1,634 s on 16 vCPUs (Intel Xeon).", "the phases relaxed again in LDA, in our DFT code, with steps from PET-MAD (96 atoms): 68 s on 8 vCPUs (Intel Xeon).", "LDA relaxations and responses to fields and strains, for 1 phase, in our DFT code (96 atoms): 820 s on 16 vCPUs (Intel Xeon).", "HSE06 single points in our DFT code, with a search for lower electronic states (96 atoms): 140 s on 16 vCPUs (AMD EPYC)."]}